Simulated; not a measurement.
{"formula": "C38H16Cl8O4S4", "space_group": "P-1", "property": "orbital make-up of the electronic states", "method": {"name": "r²SCAN+rVV10, with Löwdin's projections of the states", "program": "our DFT code", "known_error": "In our tests on 61 crystals, our DFT code and VASP agreed within 0.05 eV on a centre and 1 point on a share nine times in ten, but another choice of orbitals often changes a share by 10 to 60% of itself, and typically moves a centre by 0.1 eV, or by 0.3 for an early metal's d and 0.7 for a metal's p."}, "notes": ["Our DFT code projects the states on free atoms' orbitals, made orthogonal by Löwdin's method, and our own script averages over energy, so counts and shares are approximate.", "A shell's centre is the mean energy of the middle 80% of its filled states, over all its element's atoms, and its marks are the means around their 10% and 90% points. Its count includes its share of the bonds, so a formally empty shell has one too.", "Energies are from the valence-band top, and states are counted down to −12 eV. A shell may have gaps between its marks, so its centre is a mean and needn't be a level. Weight in a distant band can pull a mark far out, and the centre too.", "The shares of the highest filled and the lowest empty state are means over any states that are degenerate with them. Those within 0.3 eV can differ, since a flatter band nearby can outweigh that state.", "The rest of the states lies in shells that aren't named, such as most elements' outer s, or in no orbital, as between the atoms.", "The remaining notes are on the crystal's structure and ground state.", "r²SCAN+rVV10 can choose the wrong magnetic order, or give one to a crystal that really has none."], "caution": "Some of these results are doubtful; see the notes after them.", "structure": {"cell": {"a": 7.536, "b": 7.517, "c": 15.616, "alpha": 93.56, "beta": 96.2, "gamma": 93.32}, "sites": [["C", "2i", 0.0059, 0.1433, 0.2353], ["C", "2i", 0.0273, 0.5655, 0.4739], ["C", "2i", 0.0587, 0.0297, 0.0899], ["C", "2i", 0.0576, 0.5184, 0.0924], ["C", "2i", 0.0954, 0.7434, 0.3469], ["C", "2i", 0.1118, 0.9154, 0.9427], ["C", "2i", 0.118, 0.4267, 0.9437], ["C", "2i", 0.1179, 0.0619, 0.1797], ["C", "2i", 0.1571, 0.8503, 0.4173], ["C", "2i", 0.1613, 0.8106, 0.7967], ["C", "2i", 0.1714, 0.9436, 0.0348], ["C", "2i", 0.1716, 0.444, 0.0297], ["C", "2i", 0.2184, 0.8388, 0.8848], ["C", "2i", 0.2876, 0.0102, 0.2126], ["C", "2i", 0.3353, 0.8897, 0.0711], ["C", "2i", 0.3925, 0.9232, 0.159], ["C", "2i", 0.407, 0.3468, 0.4492], ["C", "2i", 0.4342, 0.3549, 0.5429], ["C", "2i", 0.4826, 0.4996, 0.4091], ["H", "2i", 0.056, 0.1682, 0.3029], ["H", "2i", 0.1045, 0.7728, 0.2806], ["H", "2i", 0.2228, 0.9832, 0.4182], ["H", "2i", 0.2494, 0.7501, 0.7543], ["H", "2i", 0.3508, 0.8024, 0.9079], ["H", "2i", 0.3331, 0.0419, 0.2804], ["H", "2i", 0.423, 0.8216, 0.0314], ["H", "2i", 0.4785, 0.118, 0.8149], ["O", "2i", 0.1059, 0.533, 0.1699], ["O", "2i", 0.321, 0.2202, 0.4053], ["S", "2i", 0.0029, 0.4619, 0.6372], ["S", "2i", 0.1301, 0.7678, 0.5157], ["Cl", "2i", 0.2446, 0.338, 0.8698], ["Cl", "2i", 0.3558, 0.1706, 0.5908], ["Cl", "2i", 0.3729, 0.3812, 0.0737], ["Cl", "2i", 0.4521, 0.4883, 0.2986]], "relaxed_in": "r²SCAN+rVV10", "starting_structure": "a measured one from the Crystallography Open Database"}, "values": {"filled_shells": {"C 2p": {"electrons_per_atom": 2.6, "centre_eV": -5.99, "lower_mark_eV": -10.2, "upper_mark_eV": -2.2}, "H 1s": {"electrons_per_atom": 0.7, "centre_eV": -6.94, "lower_mark_eV": -10.3, "upper_mark_eV": -4.3}, "O 2p": {"electrons_per_atom": 4.6, "centre_eV": -4.47, "lower_mark_eV": -7.9, "upper_mark_eV": -1.9}, "S 3p": {"electrons_per_atom": 3.7, "centre_eV": -5.13, "lower_mark_eV": -9.2, "upper_mark_eV": -2.3}, "Cl 3p": {"electrons_per_atom": 5.0, "centre_eV": -4.64, "lower_mark_eV": -7.9, "upper_mark_eV": -2.6}}, "shares_within_0.3_eV_of_the_valence_band_top_percent": {"C 2p": 44, "S 3p": 33, "O 2p": 17, "Cl 3p": 4, "the rest": 2}, "shares_within_0.3_eV_of_the_conduction_band_bottom_percent": {"C 2p": 59, "O 2p": 28, "Cl 3p": 6, "S 3p": 4, "the rest": 2}, "shares_of_the_highest_filled_state_percent": {"C 2p": 52, "O 2p": 36, "Cl 3p": 9, "S 3p": 1, "the rest": 2}, "shares_of_the_lowest_empty_state_percent": {"C 2p": 55, "O 2p": 36, "Cl 3p": 7, "the rest": 2}}, "ground_state": {"method": "r²SCAN+rVV10", "program": "our DFT code", "energy_above_hull_meV_per_atom": 298, "magnetic_order": "ferrimagnetic"}, "notes_on_the_results": {"notes": ["What a shell has below the lowest energy that is counted, as in the 2s bands of N, O and F, is left out, so its count can be short. That limit may run through a band here, so the marks and centres of C 2p and H 1s may depend on it.", "The remaining notes are on the crystal's structure and ground state.", "In r²SCAN+rVV10, a gap as narrow as this crystal's is often half the real one, or less."]}, "run_times": {"this_property": ["Our DFT code, r²SCAN+rVV10 single point with density of states (70 atoms, 75 k-points, 256-point k-mesh for the density of states, spin-polarised): 18 min on 16 vCPUs (Intel Xeon)."]}}